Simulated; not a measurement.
{"formula": "BaSn2Te4", "space_group": "I422", "property": "Mössbauer parameters", "of": {"nucleus": "119Sn"}, "method": {"name": "r²SCAN+rVV10", "program": "dft", "known_error": "In our tests its isomer shifts missed 27 measured ones by 0.12 mm/s on average, and its splittings were typically a quarter off, and too large for tin(II)."}, "notes": ["The parameters are for atoms at rest. Velocities are for the γ ray of 23.87 keV. The splitting has the sign of eQVzz, for the excited level's tabulated quadrupole moment Q of −132 mb (Stone, IAEA, INDC(NDS)-0833, 2021).", "The isomer shift is against CaSnO₃ or SnO₂, from the density at the nucleus by a straight line that is fitted to the measured shifts of 27 sites. How well it ranks similar crystals hasn't been tested.", "Spin–orbit coupling is left out, which can move the gradients at and beside Sn and Te. In our tests it moved some heavy elements' by next to nothing, and Bi's in Bi₂Se₃ by over half."], "values": {"sites": {"Sn": {"isomer_shift_mm_per_s": 2.9, "quadrupole_splitting_mm_per_s": 0.26, "Vzz_1e21_V_per_m2": -3.1, "asymmetry": 0.33, "Vzz_axis": "along c"}}}, "structure": {"cell": {"a": 8.498, "c": 7.31}, "sites": [["Ba", "2a", 0, 0, 0], ["Sn", "4c", 0, 0.5, 0], ["Te", "8j", 0.1895, 0.6895, 0.25]], "relaxed_in": "r²SCAN+rVV10", "starting_structure": "a calculated one from the Alexandria database"}, "ground_state": {"method": "r²SCAN+rVV10", "program": "dft", "energy_above_hull_meV_per_atom": 98, "magnetic_order": "none"}, "notes_on_the_results": {"notes": ["By Löwdin's projections, Sn's valence shell holds 1.69 s and 2.09 p electrons, of which the p orbital along the axis of Vzz holds 0.70 electrons, and the two across it 0.70 each on average. These counts move charge from anions to cations, so they compare only between sites with like neighbours, and to about 0.03 electron. In our tests an imbalance of under 0.2 electron followed the gradient poorly. In a few test crystals an s electron was worth about +3.6 mm/s of shift, and a p electron −0.4."]}, "run_times": {"this_property": ["r²SCAN+rVV10 single point with electric field gradients, 2 runs (7 atoms): 13 s (9×9×9 k-mesh) and 24 s (1,536 k-points) on 16 vCPUs (AMD EPYC).", "r²SCAN+rVV10 single point (7 atoms, 7×7×7 k-mesh): 30 s on 4 vCPUs (AMD EPYC).", "Together these used 12 vCPU-minutes."]}}